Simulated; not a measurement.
{"series": "The resistance of grain boundaries in Al (fcc): the misorientation of the (310) twin, on other planes through [001]", "what_changes": "the plane's inclination to (310). A member keeps its usual name, which may be another description of the same boundary.", "about": "These values are gathered from the members' own records, and the series may have further members that aren't given here. A pair of members is compared in the methods that have both. The methods disagree on it if two put it in opposite orders, each by more than any stated margin, and it's otherwise too close to tell if one is within that margin. Signs are counted likewise. A percentage is null where the mean size is within the margin. Agreement between methods doesn't show that they're right.", "quantities": [{"quantity": "the specific resistance at 300 K, in fΩ m²", "methods_and_checks": ["Landauer transmission from plane-wave DFT, in r²SCAN, PBEsol and LAK (the meta-GGA of Lebeda, Aschebrock and Kümmel), across one flat, ordered boundary that r²SCAN relaxed from potentials' proposals. The resistance leaves out the perfect crystals' ballistic one. This method missed its lab check. As a share of what measured polycrystals show for each boundary crossed, which is itself uncertain by up to twofold, the median resistance of clean coincidence boundaries was about 90% in Al, 20% in Cu and 20% in Ni. Against less certain measurements it was about 50% in Au and 80% in Mo. Aluminium's coherent twin resisted 9 times as much as in its one measurement, in each of two programs. Earlier studies by this method missed too, as real boundaries in bulk metals resisted more than the calculated ones."], "members": [{"member": "Σ5 (310)[001] symmetric tilt boundary, at 0°", "r²SCAN": 0.349, "PBEsol": 0.321, "LAK": 0.353}, {"member": "Σ5 (740)/(810)[001] asymmetric tilt boundary, at 11.3°", "r²SCAN": 0.394, "PBEsol": 0.357, "LAK": 0.402}, {"member": "Σ5 (430)/(100)[001] asymmetric tilt boundary, at 18.4°", "r²SCAN": 0.414, "PBEsol": 0.374, "LAK": 0.423}, {"member": "Σ5 (110)/(7-10)[001] asymmetric tilt boundary, at 26.6°", "r²SCAN": 0.446, "PBEsol": 0.396, "LAK": 0.459}, {"member": "Σ5 (670)/(9-20)[001] asymmetric tilt boundary, at 31.0°", "r²SCAN": 0.442, "PBEsol": 0.392, "LAK": 0.456}, {"member": "Σ5 (210)[001] symmetric tilt boundary, at 45°", "r²SCAN": 0.436, "PBEsol": 0.385, "LAK": 0.449}], "agreement": {"margin": 0.005, "all methods": {"on_each_member's_sign": {"agree": 6, "disagree": 0}, "on_each_pair's_order": {"agree": 14, "disagree": 0, "too_close_to_tell": 1}}, "PBEsol against r²SCAN": {"on_each_member's_sign": {"agree": 6, "disagree": 0}, "on_each_pair's_order": {"agree": 14, "disagree": 0, "too_close_to_tell": 1}, "mean_difference": -0.0427, "mean_absolute_difference_as_percent_of_the_mean_size": 10.3, "mean_absolute_difference_in_changes_between_members_as_percent_of_their_mean_size": 25.2}, "LAK against r²SCAN": {"on_each_member's_sign": {"agree": 6, "disagree": 0}, "on_each_pair's_order": {"agree": 14, "disagree": 0, "too_close_to_tell": 1}, "mean_difference": 0.0102, "mean_absolute_difference_as_percent_of_the_mean_size": 2.5, "mean_absolute_difference_in_changes_between_members_as_percent_of_their_mean_size": 10.6}}}]}